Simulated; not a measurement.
{"formula": "TiZn", "space_group": "P4/mmm", "property": "orbital make-up of the electronic states", "method": {"name": "r²SCAN, with Löwdin's projections of the states", "program": "our DFT code", "known_error": "In our tests on 61 crystals, our DFT code and VASP agreed within 0.05 eV on a centre and 1 point on a share nine times in ten, but another choice of orbitals often changes a share by 10 to 60% of itself, and typically moves a centre by 0.1 eV, or by 0.3 for an early metal's d and 0.7 for a metal's p."}, "notes": ["Our DFT code projects the states on free atoms' orbitals, made orthogonal by Löwdin's method, and our own script averages over energy, so counts and shares are approximate.", "A shell's centre is the mean energy of the middle 80% of its filled states, over all its element's atoms, and its marks are the means around their 10% and 90% points. Its count includes its share of the bonds, so a formally empty shell has one too.", "In our tests against measurement (in arXiv:1505.05245 and arXiv:2007.11150), r²SCAN put the d states of Zn and Cd 1.6 to 3.2 eV too high.", "Energies are from the Fermi level, and states are counted down to −17 eV. A shell may have gaps between its marks, so its centre is a mean and needn't be a level. Weight in a distant band can pull a mark far out, and the centre too.", "Densities of states are of both spins, and are converged to about 5%, except beside narrow peaks and in dips. Those at the Fermi level are averaged over about 0.1 eV, so beside a steep edge they take in its tail.", "The rest of the states lies in shells that aren't named, such as most elements' outer s, or in no orbital, as between the atoms. Most metals' empty p shells aren't projected on, so their neighbours' counts and shares take in part of that weight.", "The remaining notes are on the crystal's structure and ground state.", "r²SCAN can give a metal moments that are too large, or that the real one lacks, and can choose the wrong order."], "values": {"filled_shells": {"Ti 3d": {"electrons_per_atom": 3.2, "centre_eV": -1.46, "lower_mark_eV": -4.2, "upper_mark_eV": -0.4}, "Zn 3d": {"electrons_per_atom": 9.9, "centre_eV": -7.22, "lower_mark_eV": -7.5, "upper_mark_eV": -6.9}}, "states_at_the_fermi_level_per_eV_per_atom": 0.5, "mean_states_per_eV_per_atom_in_ranges_from_the_fermi_level": {"−1.5 to 0 eV": 0.83, "−0.3 to 0 eV": 0.51, "0 to 0.3 eV": 0.49, "0 to 1.5 eV": 0.7}, "shares_at_the_fermi_level_percent": {"Ti 3d": 82, "Zn 3d": 1, "the rest": 16}, "states_at_the_fermi_level_per_eV_per_atom_of_its_element": {"Ti 3d": 0.83, "Zn 3d": 0.014}}, "structure": {"cell": {"a": 2.822, "c": 3.858}, "sites": [["Ti", "1a", 0, 0, 0], ["Zn", "1d", 0.5, 0.5, 0.5]], "relaxed_in": "r²SCAN", "starting_structure": "a calculated one from the Open Quantum Materials Database"}, "ground_state": {"method": "r²SCAN", "program": "our DFT code", "energy_above_hull_meV_per_atom": 0, "magnetic_order": "antiferromagnetic"}, "notes_on_the_results": {"notes": ["Within 1.5 eV of the Fermi level the density of states, per eV and atom and averaged over about 0.1 eV, is highest (1.23) at −1.00 eV. It stays above half of that from −1.88 to −0.38 eV, which reaches beyond those 1.5 eV. Within 1.5 eV of the Fermi level it is lowest (0.47) at +0.25 eV.", "The remaining notes are on the crystal's structure and ground state.", "The crystal's relaxation began in space group Cmmm with 2 atoms in the primitive cell, and ended within 0.03 Å of the higher symmetry of space group P4/mmm."]}, "run_times": {"this_property": ["Our DFT code, r²SCAN single point with density of states (4 atoms, 845 k-points, 4,761-point k-mesh for the density of states, spin-polarised): 42 s on 4 vCPUs (Intel Xeon)."]}}